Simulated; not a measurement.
{"formula": "Na2Re3S6", "space_group": "C2/c", "property": "effective masses", "method": {"name": "r²SCAN without spin–orbit coupling or phonons, as the bare bands' conductivity masses, averaged over each edge's carriers at 300 K", "program": "The DFT code and BoltzTraP2 26.3.1", "known_error": "In our tests against HSE06 with spin–orbit coupling, r²SCAN's mean masses were 8% off for the electrons of 12 semiconductors and 13% off for the holes of nine, which were mostly too light."}, "notes": ["A carrier's mass is the harmonic mean over directions.", "The distance to the next band is the least at one k-point, among the states within 0.1 eV of the edge.", "Spin–orbit coupling on its heavy atoms can change the masses markedly.", "Coordinates of k are in the reciprocal axes of the conventional cell.", "The remaining notes are on the crystal's structure and ground state.", "The gap in r²SCAN is typically 20 to 30% too narrow, by our tests."], "values": {"electron_mass_mₑ": 2.3, "electron_masses_by_direction_mₑ": {"along a": 1.5, "normal to the ab plane": 2.2, "along b": 4.8}, "electron_density_of_states_mass_mₑ": 2.5, "effective_density_of_conduction_states_at_300_K_per_cm3": 1e+20, "conduction_bottom_at": "zone-boundary point k = (1, 0, 0)", "distance_to_the_next_conduction_band_eV": 0.03, "hole_mass_mₑ": 2.4, "hole_masses_by_direction_mₑ": {"at 15° from a": 1.4, "along b": 3.2, "at 15° from the normal to the ab plane": 4.0}, "hole_density_of_states_mass_mₑ": 2.2, "effective_density_of_valence_states_at_300_K_per_cm3": 8.1e+19, "valence_top_at": "zone-boundary point k = (1, 0, 0)", "distance_to_the_next_valence_band_eV": 0.0}, "structure": {"cell": {"a": 15.911, "b": 9.674, "c": 11.563, "beta": 93.12}, "sites": [["Na", "4e", 0, 0.089, 0.25], ["Na", "4e", 0, 0.7163, 0.25], ["Na", "8f", 0.1262, 0.2634, 0.0037], ["Re", "8f", 0.1566, 0.3562, 0.468], ["Re", "8f", 0.2024, 0.1075, 0.4118], ["Re", "8f", 0.2021, 0.1798, 0.6299], ["S", "8f", 0.0331, 0.499, 0.4237], ["S", "8f", 0.0727, 0.1553, 0.5081], ["S", "8f", 0.1345, 0.0891, 0.8021], ["S", "8f", 0.1625, 0.2799, 0.2694], ["S", "8f", 0.1628, 0.4129, 0.6695], ["S", "8f", 0.2523, 0.4554, 0.9316]], "relaxed_in": "r²SCAN", "starting_structure": "a measured one from the Crystallography Open Database"}, "ground_state": {"method": "r²SCAN", "program": "dft", "energy_above_hull_meV_per_atom": 0, "magnetic_order": "none"}, "run_times": {"this_property": ["r²SCAN single point with band energies, 5 runs (44 atoms, 16 k-points): from 16 s (bands at 21 k-points) to 2.8 min (bands at 320 k-points) on 16 vCPUs (AMD EPYC), summing to 8.8 min.", "BoltzTraP2, band interpolation and Boltzmann transport (44 atoms, 13 bands, 398 irreducible k-points): 4 s on 4 vCPUs (AMD EPYC).", "Together these used 2.3 vCPU-hours."]}}